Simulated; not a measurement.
{"formula": "Ag3Sn2Ge3P6", "space_group": "I-43m", "property": "point defect", "of": {"defect": "interstitial H"}, "method": {"name": "HSE06 supercell at one k-point, with the atoms held where r²SCAN left them after a search in PBEsol, and corrected for its size", "program": "VASP 6.6.1, with our DFT code for the band gap and the permittivities, our DFT code for the step to the valence-band top, and pydefect 0.10.1 for the correction", "known_error": "Hydrogen's levels were 0.09 eV from measured ones on average in eight semiconductors. Any check of this hybrid's levels against measurement, here or in the notes, used r²SCAN's step from the supercell's highest filled level to the valence-band top. None was repeated with the hybrid's own step, which is used here. That step is calculated in our DFT code, and is taken to be the same in VASP."}, "notes": ["Charges from +1 to −1 were calculated, in a supercell of 56 atoms whose images lie 10.5 Å apart. There, at one mean-value k-point, away from Γ, VASP relaxed 13 defect structures with PBEsol, and then, with r²SCAN, the best at each charge that the defect held. A relaxation stops, often at its first step in the second functional, once it is predicted to gain under 4 meV more in the first or 8 meV in the second, and that gain is counted. One that runs out of steps may have up to 50 meV left. The size correction (after Kumagai and Oba) uses a static permittivity of 19.5, from our DFT code's perturbation theory with r²SCAN. That functional gives this crystal a direct gap of only 0.35 eV, so the permittivity is a rough one, from a coarse k-mesh that avoids the points of high symmetry.", "Only its likeliest places were calculated, so a lower one may have been missed. Only the nearest neighbours are listed, so longer bonds may be left out."], "caution": "The crystal's structure or ground state is in some doubt; see the notes after the results.", "values": {"host_band_gap_eV": 0.5, "stable_charges": [1, -1], "transition_levels": [{"charges": "+1/-1", "above_valence_band_eV": 0.23, "below_conduction_band_eV": 0.27}]}, "structure": {"cell": {"a": 10.541}, "sites": [["Ag", "12e", 0.1941, 0, 0], ["Sn", "8c", 0.2064, 0.2064, 0.2064], ["Ge", "12d", 0.25, 0.5, 0], ["P", "24g", 0.1253, 0.1253, 0.6341]], "relaxed_in": "r²SCAN", "starting_structure": "a measured one from the Crystallography Open Database"}, "ground_state": {"method": "r²SCAN", "program": "our DFT code", "energy_above_hull_meV_per_atom": 0, "magnetic_order": "none"}, "notes_on_the_results": {"notes": ["VASP then ran HSE06 on two of the defect's structures and on the perfect cell, with the atoms held. Those are the states that were stable in r²SCAN or might become so, and the hybrid hasn't tested any other charge. The valence-band top is the perfect cell's highest level, moved by HSE06's own step from its k-point to the true top, and the gap of 0.5 eV is HSE06's by our DFT code. These values leave out spin–orbit coupling, which hardly changes the ground state's gap. The step from the perfect cell's highest filled level to the valence-band top is 0.07 eV, by two HSE06 runs in our DFT code on r²SCAN's structures: the perfect supercell at its one k-point, and the crystal's own cell on a k-mesh. Having only one k-point shifts that level, usually downwards through the exact exchange, and counting the step from it cancels that error.", "As the Fermi level rises through the gap, the defect's charge goes from +1 to −1. (+1/−1) lies 0.23 eV above the valence-band top and 0.27 eV below the conduction-band bottom. It takes more than one electron at once (negative U), and there the charge 0 lies 0.20 eV higher by a hydrogen-like estimate.", "Counting from the valence-band top, the study from r²SCAN's energies, in the same gap, has (+1/−1) at 0.30 eV.", "At a charge of +1, it has 3 Ag at 1.81 Å. At a charge of −1, it has 1 Ge at 1.90 Å and 1 Sn at 1.96 Å.", "The remaining notes are on the crystal's structure and ground state.", "The ground state's band edges weren't searched for again with spin–orbit coupling, so its gap with that may be too wide.", "In r²SCAN, a gap as narrow as this crystal's is often half the real one, or less."]}, "run_times": {"this_property": ["Our DFT code, r²SCAN single point (28 atoms, 3×3×3 k-mesh): 25 s on 4 vCPUs (AMD EPYC).", "Our DFT code, HSE06 single point with band energies (28 atoms, 3×3×3 k-mesh, bands at 4 k-points): 2.5 min on 32 vCPUs (AMD EPYC).", "Our DFT code, r²SCAN single point with band energies (28 atoms, 32 k-points, bands at 4 k-points): 43 s on 4 vCPUs (AMD EPYC).", "Our DFT code, r²SCAN DFPT permittivity and Born charges with their ground state (28 atoms, 3×3×3 k-mesh): 13 min on 16 vCPUs (AMD EPYC).", "Our DFT code, r²SCAN DFPT Γ-point phonons with their ground state (28 atoms, 3×3×3 k-mesh): 43 min on 16 vCPUs (AMD EPYC).", "pydefect, finite-size charge corrections, 15 runs: 2 to 3 s each on 4 vCPUs, summing to 31 s.", "Our DFT code, HSE06 single point of the perfect supercell for the step to the valence-band top (56 atoms, 1 k-point): 12 s on 16 vCPUs (Intel Xeon).", "Our DFT code, HSE06 single point with band edges for the step to the valence-band top (28 atoms, 64 k-points): 52 s on 16 vCPUs (Intel Xeon).", "Its runs, timed or not, include those on the perfect crystal, and the semilocal search for the defect's structures."]}}